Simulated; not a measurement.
{"property": "adsorption energy", "adsorbate": "HNMe2", "adsorbate_name": "dimethylamine", "adsorbate_formula": "C2H7N", "surface": "bare Ru(10-10)", "definition": "The energy of the slab with one adsorbate, less those of the relaxed clean slab and the free adsorbate, so that a negative one means binding. It has no zero-point, thermal or spin–orbit term.", "method": "Plane-wave PAW DFT, with a dipole correction and Gaussian smearing of 0.2 eV, extrapolated to none. r²SCAN+rVV10 relaxed the slabs at a cutoff of 570 eV with a Γ-centred 3×3 mesh. rev-vdW-DF2 and vdW-DF2 each relaxed the lowest structure and its references again, with no search of its own (so a looser form may be lower in it) and with the slab scaled to its own lattice, at 510 eV (570 for vdW-DF2). The free adsorbate is in a box, at Γ with 0.01 eV of smearing, relaxed from a conformer that the learned potential OrbMol chose. The DFT code's cutoffs are the middle of a smooth edge, and its single points have its search for lower electronic states. The slab's runs have no spin, though r²SCAN+rVV10 would lower the clean one's free energy at this smearing by 0.22 eV by making it magnetic, which is probably an artefact.", "slab": "The slab was cut from the bulk crystal, with 8 atomic layers. The lowest 4 are held at the bulk's places. Its cell has 64 Ru, and one adsorbate on one side, which is 1.09 per nm².", "search": "The learned potential PET-MAD with D3 and another learned potential proposed poses from 240 starts and 48 further moves. DFT took a few steps in 10 trials, and went on to relax 4. The search was for the whole molecule, and didn't look for its reactions, whose products may lie much lower. Starts were put in contact, so a barrier may lie between the gas and a structure here.", "known_errors": "Against 16 measured energies of NH₃ and small organic molecules on Cu, Ag, Au and Pt, r²SCAN+rVV10 failed our check. It missed them by 0.22 eV on average (31% of their mean), always binding too strongly, and changes between like cases by 0.22 eV (42%). The other methods' errors in the energies were 11% in rev-vdW-DF2, 34% in vdW-DF2 and 55% in RPBE (4 cases). Against the RPA on its own structures, on Cu, Ru, Mo and TiN, r²SCAN+rVV10 bound molecules more strongly by 0.42 eV on average (44%, in 38 cases), and atoms and radicals by 0.45 eV (12%, in 17). rev-vdW-DF2 did so by 21% and 13%. In 70 random cases, two searches that were at least as thorough as this one differed by over 0.05 eV in five (by up to 1.2 eV, or about 50%), and in a sixth only one of them found a minimum with the molecule whole. So a lower structure is missed in a few per cent or more. In 25 cases, 1.3 to 2 times the area moved the energy by 0.02 eV on average (1%), and 0.19 at most. On ten metallic faces two more held layers moved CO's and O's energies by 0.06 eV on average (2%), and by 0.13 at most.", "adsorption_energy_eV": {"r²SCAN+rVV10": -1.8, "rev-vdW-DF2": -1.6, "vdW-DF2": -1.22}, "agreement": "The 3 functionals agree on the sign. They span 0.58 eV, or 32% of r²SCAN+rVV10's value.", "log10_of_the_desorption_rate_per_s": {"about": "Only an estimate, which takes the binding energy for the barrier. Its prefactor of 1e16 per second is assumed, and could be off by two or three powers of ten. Each 0.1 eV of error in the energy is about another, and r²SCAN+rVV10 mostly binds too strongly, so the true rate is probably higher, and may lie outside the range. A reaction may come first.", "150 °C": {"r²SCAN+rVV10": -5, "range_over_the_functionals": [-5, 1]}, "300 °C": {"r²SCAN+rVV10": 0, "range_over_the_functionals": [0, 5]}}, "in_r²SCAN+rVV10": {"geometry": {"about": "A bond here is a distance within 0.4 Å of the sum of two covalent radii, or 0.3 Å with H.", "binding": "Its N is bonded to 1 Ru of the surface.", "bonds_to_the_surface": {"adsorbate N (which had bonds to 2 C and 1 H) to surface Ru": {"ang": [2.18], "bond_index_ICOBI": [0.35]}}, "height_of_its_lowest_N_over_the_outermost_Ru_ang": 2.2, "its_most_changed_bonds_free_and_adsorbed_ang": {"C–N": [[1.452, 1.473], [1.452, 1.472]]}, "angles_free_and_adsorbed_deg": {"at its bonded N": [[109.4, 109.4, 112.1], [108.6, 108.6, 111.3]]}, "largest_move_in_the_slab_but_for_H_ang": {"Ru": 0.04}, "shortest_distance_to_its_periodic_images_ang": 6.6}, "parts_of_the_energy_eV": {"straining_the_slab": 0.02, "straining_the_adsorbate": 0.03, "joining_the_two_in_those_shapes": -1.85}, "rVV10's_term_within_the_whole_eV": -0.39, "bader_charges_e": {"net_on_the_adsorbate's_atoms": 0.12, "at_its_closest_bonds_before_and_after": {"adsorbate N (which had bonds to 2 C and 1 H)": [-1.03, -1.05], "surface Ru": [-0.06, 0.12]}}, "dipole_of_the_free_adsorbate_debye": 0.97, "work_function_clean_and_covered_eV": [4.83, 3.67], "d_band_centre_of_the_clean_site_from_the_fermi_level_eV": {"Ru": -1.62}, "structure": {"about": "In Å, from the slab's nearest atom, with z along the outward normal.", "cell_ang": [[10.788, 0.0, 0.0], [-5.394, 8.504, 0.0], [0.0, 0.0, 29.0]], "adsorbate": ["C 1.19 -0.19 2.84", "N -0.01 0.31 2.16", "C -1.24 -0.16 2.82", "H 2.08 0.28 2.40", "H 1.17 0.05 3.91", "H 1.25 -1.27 2.70", "H 0.00 1.33 2.19", "H -2.11 0.33 2.36", "H -1.23 0.08 3.89", "H -1.33 -1.24 2.68"], "nearest_atoms_of_the_slab": ["Ru 0.00 0.00 0.00", "Ru -2.72 0.00 -0.05", "Ru 2.72 0.00 -0.05", "Ru -1.35 2.14 -0.72", "Ru 1.35 2.14 -0.72", "Ru -1.35 -2.12 -0.72", "Ru 1.35 -2.12 -0.72", "Ru 0.00 4.25 -0.04", "Ru -4.05 2.14 -0.71", "Ru -5.39 0.00 -0.04"]}}, "as_the_other_functionals_relaxed_it": {"rev-vdW-DF2": {"lattice_longer_by_percent": 0.5, "bond_from_its_N_to_Ru_ang": 2.2}, "vdW-DF2": {"lattice_longer_by_percent": 3.6, "bond_from_its_N_to_Ru_ang": 2.31}}, "orbital_levels_from_the_vacuum_eV": {"about": "An empty level within 1.2 eV of the vacuum is left out.", "r²SCAN+rVV10": {"free_adsorbate": {"highest_filled": -5.28}}}, "runs_below": "They are those on the slab with its adsorbate, and any that ran out of memory. The references' had like inputs, and are left out with their warnings. The first steps were stopped after six on purpose, which the DFT code can call a failure.", "run_times": ["relaxations with a learned potential, and not DFT (74 atoms): 18 s on one shared H100.", "search for poses with the learned potential PET-MAD-S 1.6.0 and D3 (74 atoms): 642 s on 16 vCPUs (Intel Xeon).", "r²SCAN+rVV10 first steps from several poses in the DFT code, 3 runs (74 atoms): 2,090 to 3,020 s each on 8 vCPUs (AMD EPYC, Intel Xeon).", "r²SCAN+rVV10 relaxation, 4 runs (74 atoms): 144 to 3,371 s each on 8 vCPUs (AMD EPYC, Intel Xeon).", "run in the DFT code that needed more memory: 1,430 s on 8 vCPUs (Intel Xeon).", "r²SCAN+rVV10 single point (74 atoms): 1,140 s on 16 vCPUs (Intel Xeon).", "rev-vdW-DF2 relaxation (74 atoms): 719 s on 8 vCPUs (Intel Xeon).", "rev-vdW-DF2 single point (74 atoms): 231 s on 8 vCPUs (Intel Xeon).", "vdW-DF2 relaxation (74 atoms): 837 s on 8 vCPUs (Intel Xeon).", "vdW-DF2 single point (74 atoms): 372 s on 8 vCPUs (Intel Xeon)."]}